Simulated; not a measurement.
{"formula": "BaGa4", "space_group": "I4/mmm", "property": "surface energy and work function", "of": {"face": "(0 0 1)", "terminations": ["Ba, with Ga at 1.30 Å beneath it as cut", "Ga, with 2 Ga at 1.37 Å beneath it as cut"]}, "method": {"name": "r²SCAN on a slab", "program": "dft", "known_error": "In our r²SCAN tests, work functions were 0.2 eV too low on average and up to 0.7 (37 faces of 16 crystals), and five elements' mean surface energies within 21% of measurement; compounds' are untested."}, "notes": ["The surface stress is rough: in our test on one face of a metal, it went from 0.8 to 1.9 N/m with the mesh and the thickness.", "The cut breaks 38.2 Ba–Ga (3.49 to 3.52 Å) and 4.8 Ga–Ga (2.61 Å) bonds per nm², for the two new faces together.", "The slab's two sides differ, so its energy and stress are their means, and any pair of numbers is in the order of the terminations.", "The slab is bare and stoichiometric. A learned potential (PET-OMat) chose its cut and starting positions, from which r²SCAN relaxed it, with its middle held. A reconstruction may have been missed, and no other thickness was tried."], "values": {"mean_surface_energy_J_per_m2": 0.97, "work_function_eV": [1.95, 4.19], "mean_tensile_surface_stress_averaged_over_directions_N_per_m": 0.3, "outer_atoms_move_out_from_slab_middle_A": [{"Ba": -0.17}, {"Ga": -0.15}]}, "structure": {"cell": {"a": 4.574, "c": 10.685}, "sites": [["Ba", "2a", 0, 0, 0], ["Ga", "4d", 0, 0.5, 0.25], ["Ga", "4e", 0, 0, 0.378]], "relaxed_in": "r²SCAN", "starting_structure": "a measured one from the Crystallography Open Database", "slab": {"atoms": 15, "thickness_A": 16.0, "surface_cell": {"a": 4.57, "b": 4.57, "gamma": 90.0}}}, "ground_state": {"method": "r²SCAN", "program": "dft", "energy_above_hull_meV_per_atom": 0, "magnetic_order": "none"}, "notes_on_the_results": {"notes": ["Another cut of this face gives 0.94 J/m²."]}, "run_times": {"this_property": ["The learned potential PET-OMat, first guess at the structure, which DFT may not use (5 atoms): 11 s on 4 vCPUs (Intel Xeon).", "The learned potential PET-OMat, screening and relaxations of candidate slabs, 3 runs (at most 112 atoms): from 29 s (1 face) to 3.0 min (13 faces) on 16 vCPUs (Intel Xeon), summing to 4.0 min.", "r²SCAN relaxation in a fixed cell, 5 runs (cell with vacuum): from 26 s (15 atoms, 64 k-points, 4 steps) to 67 s (20 atoms, 64 k-points, 5 steps) on 16 vCPUs (AMD EPYC), summing to 4.5 min.", "r²SCAN single point, 6 runs: from 30 s (10 atoms, 1,053 k-points) to 81 s (20 atoms, 144 k-points, cell with vacuum) on 16 vCPUs (AMD EPYC), summing to 5.2 min.", "r²SCAN single point, 4 runs: from 32 s (5 atoms, 1,872 k-points) to 61 s (5 atoms, 1,944 k-points) on 4 vCPUs (AMD EPYC), summing to 2.8 min.", "Together these used 3.9 vCPU-hours.", "These runs were for 5 cuts of its faces together."]}}